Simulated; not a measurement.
{"formula": "Na2Ca2US6", "space_group": "C2/m", "property": "band gap", "method": {"name": "HSE06, without phonons or spin–orbit coupling, but for the values that name the coupling", "program": "dft", "known_error": "In our three tests on gaps that end in an empty f level, HSE06 without spin–orbit coupling lay 0 to 1.1 eV above the measured optical gap."}, "notes": ["The change that spin–orbit coupling makes to the gap is from HSE06 made self-consistent with it.", "Coordinates of k are in the reciprocal axes of the conventional cell."], "structure": {"cell": {"a": 6.969, "b": 11.788, "c": 6.889, "beta": 109.86}, "sites": [["Na", "4g", 0, 0.1735, 0], ["Ca", "4h", 0, 0.3353, 0.5], ["U", "2c", 0, 0, 0.5], ["S", "4i", 0.2254, 0, 0.2757], ["S", "8j", 0.2286, 0.1547, 0.7268]], "relaxed_in": "r²SCAN+rVV10", "starting_structure": "a calculated one from the Alexandria database"}, "values": {"band_gap_eV": 2.42, "gap_type": "direct", "valence_top_at": "zone-boundary point k = (0.5, 0.5, −0.5)", "conduction_bottom_at": "zone-boundary point k = (0.5, 0.5, −0.5)", "least_direct_gap_eV": 2.42, "band_gap_with_spin_orbit_eV": 2.24, "gap_type_with_spin_orbit": "indirect, but nearly direct", "least_direct_gap_with_spin_orbit_eV": 2.26}, "ground_state": {"method": "r²SCAN+rVV10", "program": "dft", "energy_above_hull_meV_per_atom": 71, "band_gap_eV": 1.25, "band_gap_with_spin_orbit_eV": 1.11, "magnetic_order": "none"}, "notes_on_the_results": {"notes": ["The valence bands are as high at the zone-boundary point k = (0, 1, 0), to within 0.01 eV."]}, "run_times": {"this_property": ["HSE06 single point with band energies, 2 runs (11 atoms): 61 s (20 k-points, bands at 3 k-points) and 3.4 min (63 k-points, bands at 5 k-points) on 16 vCPUs (Intel Xeon).", "HSE06+SOC single point with band energies (11 atoms, 20 k-points, bands at 3 k-points): 2.6 min on 16 vCPUs (AMD EPYC).", "Together these used 1.9 vCPU-hours."]}}